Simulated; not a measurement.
{"formula": "Bi2MgZrO6", "space_group": "R3", "property": "band gap under pressure", "method": {"name": "r²SCAN, from cells of slightly less and more volume with the shape and atoms relaxed, at 0 K", "program": "dft", "known_error": "In our tests of r²SCAN on nine mostly stiff crystals without moments, the gap's dE/d ln V was on average 1.0 eV from the measured one and its dE/dP 7 meV per GPa, though a soft crystal's error per GPa can be many times that."}, "notes": ["The slopes leave out spin–orbit coupling, which can change them.", "The remaining notes are on the crystal's structure and ground state.", "With spin–orbit coupling a gap in r²SCAN is usually too narrow, so it needn't be nearer the real one than the gap without."], "caution": "Some of these results are doubtful; see the notes after them.", "structure": {"cell": {"a": 5.743, "c": 14.382}, "sites": [["Bi", "3a", 0, 0, 0], ["Bi", "3a", 0, 0, 0.4965], ["Mg", "3a", 0, 0, 0.7131], ["Zr", "3a", 0, 0, 0.2148], ["O", "9b", 0.097, 0.3609, 0.7764], ["O", "9b", 0.1042, 0.7475, 0.277]], "relaxed_in": "r²SCAN", "starting_structure": "a calculated one from the Alexandria database"}, "values": {"gap_slope_with_pressure_meV_per_GPa": null, "gap_slope_with_log_volume_eV": null, "least_direct_gap_slope_with_log_volume_eV": 1.87, "hydrostatic_bulk_modulus_GPa": 81.2}, "ground_state": {"method": "r²SCAN", "program": "dft", "energy_above_hull_meV_per_atom": 48, "band_gap_eV": 3.55, "band_gap_with_spin_orbit_eV": 3.09, "magnetic_order": "none"}, "notes_on_the_results": {"notes": ["With 2% less and more volume (steps of 0.02 in ln V), and the shape and atoms relaxed, the pressure changes by +1.78 and −1.46 GPa, which is a bulk modulus of 81.2 GPa. Each 1% of volume changes a by 0.25% and c by 0.51%.", "The r²SCAN gap changes by −12 meV when squeezed and by +2 meV when stretched. Those make no single slope, as the top of the valence bands moves to another k-point when squeezed. The squeezed side alone gives a dE/d ln V of 0.61 eV and the stretched side 0.09, and neither counts as a result.", "The least direct gap changes by −37 meV when squeezed and by +38 meV when stretched, so its dE/d ln V is 1.87 eV and its dE/dP is −23.0 meV per GPa.", "The remaining notes are on the crystal's structure and ground state.", "Without spin–orbit coupling, a wide gap in r²SCAN of an oxide of Bi is typically within about 10% of the measured edge of absorption."]}, "run_times": {"this_property": ["r²SCAN relaxation in a fixed cell, 5 runs (10 atoms, 7×7×7 k-mesh): from 12 s (3 steps) to 19 s (5 steps) on 16 vCPUs (AMD EPYC), summing to 81 s.", "r²SCAN single point with band energies, 3 runs (10 atoms, 4×4×4 k-mesh, bands at 46 k-points): 10 to 11 s each on 4 vCPUs (AMD EPYC), summing to 32 s.", "Together these used 24 vCPU-minutes."]}}